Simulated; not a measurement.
{"formula": "AgTaO3", "space_group": "R3c", "property": "band gap", "method": {"name": "HSE06, without phonons or spin–orbit coupling, but for the values that name the coupling", "program": "dft", "known_error": "In our tests on 25 oxides of early transition metals to which it gave 2 to 4 eV, HSE06 missed the measured gap, mostly an edge of absorption, by 0.4 eV on average, and was usually too wide."}, "notes": ["HSE06's band edges were sought on its k-mesh, at points where the ground state's bands lie at or near their edges, and where its own levels pointed to a narrower gap. So a place that symmetry doesn't fix is usually taken from those bands, and is only rough.", "The change that spin–orbit coupling makes to the gap is from HSE06 made self-consistent with it.", "Coordinates of k are in the reciprocal axes of the conventional cell.", "The remaining notes are on the crystal's structure and ground state.", "The crystal's structure is within 0.1 Å of space group R-3c."], "values": {"band_gap_eV": 3.45, "gap_type": "indirect", "valence_top_at": "near k = (0.53, 0, 0.11)", "conduction_bottom_at": "zone-boundary point k = (0, 0.5, 1)", "least_direct_gap_eV": 3.55, "least_direct_gap_at": "zone-boundary point k = (0, 0.5, 1)", "band_gap_with_spin_orbit_eV": 3.4, "gap_type_with_spin_orbit": "indirect, but nearly direct", "least_direct_gap_with_spin_orbit_eV": 3.42}, "structure": {"cell": {"a": 5.522, "c": 13.766}, "sites": [["Ag", "6a", 0, 0, 0], ["Ta", "6a", 0, 0, 0.2511], ["O", "18b", -0.0006, 0.4417, 0.4982]], "relaxed_in": "r²SCAN", "starting_structure": "a measured one from the Crystallography Open Database"}, "ground_state": {"method": "r²SCAN", "program": "dft", "energy_above_hull_meV_per_atom": 0, "band_gap_eV": 2.34, "band_gap_with_spin_orbit_eV": 2.28, "magnetic_order": "none"}, "run_times": {"this_property": ["HSE06 single point with band energies, 2 runs (10 atoms, bands at 2 k-points): 9 s (3×3×3 k-mesh) and 15 s (4×4×4 k-mesh) on 16 vCPUs (AMD EPYC).", "HSE06+SOC single point with band energies (10 atoms, 3×3×3 k-mesh, bands at 2 k-points): 76 s on 16 vCPUs (AMD EPYC).", "Together these used 27 vCPU-minutes."]}}